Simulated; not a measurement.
{"material": "amorphous SiO₂/largely crystalline HfO₂ with an oxide layer of 50% Ga and 50% Sc, at 3.6×10¹⁴ cations/cm²", "family": "thinner and thicker dipole layers between amorphous silica and largely crystalline hafnia", "design": {"dopant": "Sc", "codopant": "Ga", "share": 50, "cations": 4}, "added_cations_1e14_per_cm2": {"Ga": 1.81, "Sc": 1.81}, "method": "Learned potentials made this structure. NEP89 quenched the two films, and PET-MAD relaxed them, and then, with every mass set to 25 u, melted the middle of the stack at 5000 K, held it at 3200 K for 4.5 ps, cooled it to 1400 K in 9 ps and then to 100 K, and relaxed it. r²SCAN at 500 eV (PAW, Γ point, dipole correction) then relaxed it for up to 12 steps, towards 0.12 eV/Å. Atoms tagged 0 stayed where the potentials put them, and those tagged 2 moved as one body. The undoped stacks' and crystalline oxides' values were calculated beforehand in the DFT code, with the same PAW files. A threshold shift is the vacuum step of a blank, which is the same stack with a layer of HfO₂, less this stack's. The blank's layer has as many cations as this one. What HSE06 adds to the blank is taken from a blank with eight. No cell was tested for whether bonds still join the silica to the hafnia.", "check_against_measurements": "At this dose the method failed its check. With La, Al and Y, mean shifts from the blank were 0.165 V off, where predicting no shift gives 0.166, though the three came out in the measured order. From the stack with no layer, which wasn't the check's zero, they were 0.05 V off. The measured values were interpolated or scaled from other doses, and the other elements and quantities are unchecked at this one. No measured shift was compared for Ga. Measured with Sc alone, in other stacks: −0.05 V for a whole film of its oxide, with fixed charge taken out (Adachi et al., ECS Transactions 11(4), 157, 2007).", "limits": "There is no silicon channel, gate metal or fixed charge, and the layer was put at the interface by hand. The potentials have no explicit long-range electrostatics. PET-MAD's energies favour large dipoles more than r²SCAN's do, so it probably exaggerates differences between layers. The slab's free faces can set its gap. The melt's height is fixed by an assumed volume for each oxide, which the added thickness mostly repeats.", "note": "This is one small glass. Its step scatters from glass to glass by 0.6 to 1.2 V, depending on the layer, so only the mean of many is a prediction. A state's shares are as the DFT code divides it among the atoms, and another division would give other shares.", "zero_of_the_shifts": "The blank only adds HfO₂ to HfO₂, which should shift nothing, yet its vacuum step lies 0.21 ± 0.05 V from that of the stack with no layer, for an unknown cause. So the zero of these shifts is unsure by about that much, and those from the blank were mostly more negative than the measured ones. This layer's mean shift is negative from the blank and positive from the stack with no layer, so the calculation doesn't show which way it moves a threshold.", "threshold_shift_of_all_cells_V": {"mean": -0.055, "standard_error": 0.077, "cells": 127, "mean_from_the_stack_with_no_layer": 0.153}, "r2SCAN": {"vacuum_step_hafnia_less_silica_eV": -1.928, "slab_gap_eV": 4.121, "highest_filled_state_shares": {"Si": 0.01, "O": 0.95, "Hf": 0.02, "Ga": 0.0, "Sc": 0.01}, "lowest_empty_state_shares": {"Si": 0.0, "O": 0.39, "Hf": 0.61, "Ga": 0.01, "Sc": 0.0}, "threshold_shift_V": -0.03, "largest_force_left_eV_per_angstrom": 0.392, "dopants": {"Ga": {"effective_coordination_number": 3.9, "oxygen_bond_angstrom": 1.835, "share_of_its_oxygens_on_Si": 0.38, "share_of_its_oxygens_on_Hf": 0.75}, "Sc": {"effective_coordination_number": 4.58, "oxygen_bond_angstrom": 2.069, "share_of_its_oxygens_on_Si": 0.3, "share_of_its_oxygens_on_Hf": 0.7}}, "Si_O_Si_bridges": 40, "oxygens_on_one_Si": 16, "O_O_bonds": 0}, "structure_from_the_learned_potentials": {"cell_angstrom": [10.5, 10.5, 27.0], "elements": "Si Si Si O Si O Si O O O O Si Si Si Si O O Si O Si Si O O Si O Si O O Si O O Si O Si O Si Si O Si Si Si O O O O O O O O Si O O O O Si O O O O O O O O O O O O O O O O O O Hf Hf O O O O O O O O O Hf O O O O O O O O Hf O O O Hf O Hf O O Hf O Hf Hf Hf O O O Hf O O Hf Hf O O Hf O O Hf Hf O O O Hf Hf O O Hf Hf O Hf O O O O Hf Hf O O Hf O O O O Ga O O O Sc O Ga Sc", "tags": "1011110001110111010111011010011010000100011100000101010010010000010101112111121121112221222121112212112211222222221122221121211112112121121212211111111111", "positions_angstrom": [[2.893, 7.209, 11.268], [4.583, 10.281, 6.007], [5.559, 5.978, 10.996], [0.647, 10.436, 11.142], [7.624, 8.831, 14.626], [8.495, 4.393, 9.95], [7.96, 3.932, 8.393], [3.571, 0.845, 5.249], [2.392, 4.998, 7.511], [0.874, 8.841, 9.28], [5.869, 6.768, 9.597], [4.903, 8.256, 15.992], [2.43, 1.911, 5.766], [1.83, 9.822, 10.217], [4.352, 3.124, 10.325], [2.779, 0.479, 9.549], [4.439, 0.126, 7.61], [1.502, 3.562, 11.049], [9.932, 1.533, 7.266], [9.614, 5.354, 10.712], [10.057, 1.126, 10.934], [4.346, 6.729, 11.779], [4.771, 2.489, 8.788], [0.921, 0.024, 14.538], [5.236, 4.433, 10.583], [3.667, 1.329, 8.412], [2.856, 6.558, 9.76], [2.744, 3.464, 5.338], [8.448, 7.494, 6.564], [8.752, 7.659, 14.405], [0.51, 9.149, 13.855], [3.612, 7.319, 6.294], [4.147, 3.878, 14.142], [7.721, 10.218, 5.826], [0.664, 5.128, 5.646], [2.115, 6.365, 8.343], [6.062, 6.389, 8.033], [9.204, 1.342, 12.257], [2.249, 4.91, 5.886], [8.604, 1.15, 8.119], [9.87, 1.815, 5.662], [2.793, 3.508, 10.08], [9.592, 7.025, 10.446], [9.412, 5.405, 12.332], [9.361, 3.34, 5.324], [0.924, 1.578, 5.197], [7.606, 2.42, 7.934], [9.434, 7.773, 7.842], [8.337, 8.736, 5.524], [10.35, 7.606, 9.099], [4.711, 6.505, 7.173], [5.644, 1.491, 14.301], [7.852, 10.403, 7.438], [4.376, 2.131, 11.622], [9.651, 4.77, 6.068], [9.295, 4.494, 7.641], [0.569, 6.265, 8.622], [6.132, 10.405, 5.48], [3.072, 6.178, 5.238], [2.824, 4.858, 16.285], [4.128, 8.732, 5.708], [7.008, 7.414, 7.258], [8.808, 6.131, 5.734], [6.715, 4.896, 8.022], [2.352, 7.602, 7.304], [4.666, 9.827, 16.5], [8.712, 0.802, 5.082], [1.803, 6.719, 12.362], [2.51, 1.845, 7.393], [9.063, 0.873, 9.646], [6.75, 5.99, 12.046], [0.635, 4.846, 10.63], [8.5, 1.665, 21.844], [3.06, 6.62, 17.39], [8.271, 10.196, 17.835], [0.465, 6.017, 14.525], [2.152, 0.791, 13.822], [8.47, 3.416, 19.89], [0.495, 2.386, 10.638], [10.097, 1.04, 14.896], [0.815, 8.651, 21.918], [9.547, 4.042, 16.863], [3.65, 1.658, 15.965], [7.709, 5.098, 14.816], [4.624, 5.154, 20.374], [8.504, 8.658, 21.854], [8.467, 10.405, 19.898], [7.304, 3.104, 13.143], [5.744, 3.407, 20.078], [3.254, 1.658, 21.856], [8.473, 6.916, 19.888], [4.385, 1.511, 18.274], [0.5, 6.91, 20.089], [0.184, 2.348, 16.48], [2.047, 3.573, 12.592], [7.65, 2.306, 15.723], [3.256, 8.649, 21.844], [7.214, 6.907, 21.47], [1.802, 2.08, 17.657], [9.88, 5.162, 20.375], [3.533, 7.51, 15.573], [4.174, 5.123, 18.339], [7.208, 3.411, 21.47], [3.221, 6.887, 19.896], [7.044, 6.912, 18.167], [2.936, 0.243, 17.519], [9.88, 8.657, 20.387], [3.214, 10.41, 19.899], [3.215, 3.398, 19.89], [3.254, 5.145, 21.85], [9.881, 1.659, 20.382], [0.813, 1.66, 21.912], [0.811, 5.159, 21.908], [7.212, 10.409, 21.478], [5.665, 1.183, 16.353], [1.098, 3.379, 15.073], [0.492, 3.409, 20.092], [1.965, 10.405, 21.488], [6.065, 8.655, 21.902], [0.493, 10.406, 20.104], [7.788, 3.126, 17.725], [2.126, 4.794, 14.298], [6.059, 5.158, 21.9], [6.153, 8.167, 14.972], [8.501, 5.166, 21.841], [8.087, 1.284, 13.864], [3.74, 2.009, 13.531], [8.56, 7.08, 16.975], [9.936, 9.046, 18.228], [1.964, 6.901, 21.481], [9.346, 5.841, 15.754], [7.79, 9.968, 15.861], [4.623, 1.659, 20.38], [6.994, 8.885, 18.439], [6.061, 1.664, 21.903], [9.478, 1.633, 18.062], [5.18, 7.344, 17.344], [4.632, 8.653, 20.377], [3.603, 3.355, 17.519], [5.739, 10.408, 20.094], [6.928, 1.268, 17.985], [1.964, 3.405, 21.479], [5.746, 6.903, 20.079], [5.565, 3.265, 16.727], [2.78, 8.833, 11.081], [1.318, 10.193, 16.171], [7.807, 4.856, 12.929], [7.163, 4.937, 18.131], [2.586, 8.75, 17.933], [7.605, 9.891, 13.404], [0.011, 7.402, 13.137], [1.011, 6.76, 17.039], [0.848, 8.549, 17.233], [6.165, 3.671, 14.775]]}, "structure_after_r2SCAN": {"cell_angstrom": [10.5, 10.5, 27.0], "elements": "Si Si Si O Si O Si O O O O Si Si Si Si O O Si O Si Si O O Si O Si O O Si O O Si O Si O Si Si O Si Si Si O O O O O O O O Si O O O O Si O O O O O O O O O O O O O O O O O O Hf Hf O O O O O O O O O Hf O O O O O O O O Hf O O O Hf O Hf O O Hf O Hf Hf Hf O O O Hf O O Hf Hf O O Hf O O Hf Hf O O O Hf Hf O O Hf Hf O Hf O O O O Hf Hf O O Hf O O O O Ga O O O Sc O Ga Sc", "tags": "1011110001110111010111011010011010000100011100000101010010010000010101112111121121112221222121112212112211222222221122221121211112112121121212211111111111", "positions_angstrom": [[2.854, 7.156, 11.288], [4.583, 10.281, 6.007], [5.54, 6.043, 10.951], [0.622, 10.48, 11.073], [7.122, 9.068, 14.062], [8.459, 4.405, 9.94], [7.96, 3.932, 8.393], [3.571, 0.845, 5.249], [2.392, 4.998, 7.511], [0.877, 8.868, 9.236], [5.837, 6.832, 9.562], [4.513, 8.221, 15.504], [2.43, 1.911, 5.766], [1.816, 9.821, 10.21], [4.334, 3.179, 10.272], [2.804, 0.449, 9.555], [4.439, 0.126, 7.61], [1.436, 3.554, 10.89], [9.932, 1.533, 7.266], [9.585, 5.363, 10.662], [10.044, 1.164, 10.851], [4.35, 6.786, 11.762], [4.771, 2.489, 8.788], [0.671, 0.062, 14.24], [5.201, 4.496, 10.551], [3.667, 1.329, 8.412], [2.84, 6.548, 9.764], [2.744, 3.464, 5.338], [8.448, 7.494, 6.564], [8.291, 8.001, 13.807], [0.22, 9.273, 13.444], [3.612, 7.319, 6.294], [3.942, 3.994, 13.942], [7.721, 10.218, 5.826], [0.664, 5.128, 5.646], [2.115, 6.365, 8.343], [6.062, 6.389, 8.033], [9.228, 1.494, 12.171], [2.249, 4.91, 5.886], [8.604, 1.15, 8.119], [9.87, 1.815, 5.662], [2.781, 3.589, 10.016], [9.602, 7.058, 10.446], [9.401, 5.398, 12.274], [9.361, 3.34, 5.324], [0.924, 1.578, 5.197], [7.606, 2.42, 7.934], [9.434, 7.773, 7.842], [8.337, 8.736, 5.524], [10.362, 7.635, 9.082], [4.711, 6.505, 7.173], [5.527, 1.685, 14.103], [7.852, 10.403, 7.438], [4.304, 2.17, 11.537], [9.651, 4.77, 6.068], [9.295, 4.494, 7.641], [0.566, 6.287, 8.612], [6.132, 10.405, 5.48], [3.072, 6.178, 5.238], [2.431, 4.793, 15.906], [4.128, 8.732, 5.708], [7.008, 7.414, 7.258], [8.808, 6.131, 5.734], [6.715, 4.896, 8.022], [2.352, 7.602, 7.304], [4.256, 9.774, 16.083], [8.712, 0.802, 5.082], [1.822, 6.525, 12.367], [2.51, 1.845, 7.393], [9.007, 0.826, 9.636], [6.784, 6.091, 11.924], [0.588, 4.856, 10.544], [8.191, 1.587, 21.391], [2.784, 6.542, 17.029], [8.017, 10.19, 17.367], [0.217, 6.412, 14.334], [1.867, 0.915, 13.588], [8.16, 3.337, 19.436], [0.481, 2.381, 10.385], [9.877, 1.031, 14.729], [0.506, 8.573, 21.464], [9.326, 4.137, 17.075], [3.426, 1.676, 15.543], [7.651, 5.114, 14.682], [4.315, 5.075, 19.921], [8.194, 8.579, 21.4], [8.158, 10.326, 19.444], [7.136, 3.21, 12.884], [5.435, 3.328, 19.624], [2.945, 1.579, 21.403], [8.163, 6.837, 19.435], [4.064, 1.433, 17.839], [0.19, 6.831, 19.635], [-0.234, 2.488, 16.179], [1.843, 3.54, 12.487], [7.751, 2.5, 15.467], [2.946, 8.57, 21.391], [6.904, 6.828, 21.017], [1.498, 2.053, 17.104], [9.57, 5.083, 19.922], [3.143, 7.429, 15.155], [3.889, 5.049, 17.886], [6.899, 3.332, 21.017], [2.911, 6.808, 19.443], [6.816, 6.907, 17.651], [2.607, 0.142, 17.134], [9.571, 8.578, 19.934], [2.905, 10.332, 19.446], [2.906, 3.319, 19.437], [2.944, 5.066, 21.397], [9.571, 1.58, 19.929], [0.504, 1.581, 21.459], [0.501, 5.081, 21.455], [6.902, 10.33, 21.025], [5.399, 1.074, 16.024], [0.248, 3.896, 14.8], [0.183, 3.33, 19.638], [1.655, 10.326, 21.034], [5.755, 8.576, 21.448], [0.184, 10.328, 19.651], [7.415, 3.172, 17.427], [1.743, 5.045, 13.948], [5.75, 5.079, 21.446], [5.683, 8.328, 14.399], [8.191, 5.087, 21.388], [7.878, 1.442, 13.604], [3.499, 2.127, 13.375], [8.343, 7.043, 16.501], [9.643, 8.989, 17.77], [1.654, 6.822, 21.028], [9.405, 5.641, 15.648], [7.231, 10.169, 15.4], [4.314, 1.58, 19.926], [6.706, 8.879, 17.927], [5.752, 1.585, 21.45], [9.236, 1.524, 17.711], [4.92, 7.28, 16.802], [4.322, 8.574, 19.924], [3.32, 3.288, 17.056], [5.43, 10.329, 19.64], [6.661, 1.243, 17.619], [1.655, 3.326, 21.025], [5.436, 6.825, 19.626], [5.373, 3.182, 16.408], [2.647, 8.774, 11.135], [1.117, 10.003, 15.783], [7.764, 4.927, 12.837], [6.73, 4.958, 17.839], [2.303, 8.638, 17.569], [7.131, 10.21, 12.925], [-0.487, 7.575, 12.876], [0.71, 6.609, 16.834], [0.571, 8.429, 16.825], [5.957, 3.763, 14.52]]}, "run_times": ["melt and quench of 2 cells with the learned potential PET-MAD, 64 runs (154 atoms): 1,962 to 5,348 s each on 4 vCPUs (AMD EPYC, Intel Xeon).", "r²SCAN relaxation, 128 runs (154 atoms): 89 to 797 s each on 16 vCPUs (AMD EPYC, Intel Xeon).", "HSE06 single point, 4 runs (154 atoms): 390 to 873 s each on 16 vCPUs (AMD EPYC, Intel Xeon)."]}